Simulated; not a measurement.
{"property": "XPS core-level shifts at a defect", "host": "silicon", "formula": "Si", "space_group": "Fd-3m", "defect": "Al on a site of Si next to Bi on a site of Si", "symbol": "Al_Si–Bi_Si(0)", "charge": 0, "series": ["Core-level shifts of Bi in silicon", "Core-level shifts of Al in silicon", "Core-level shifts of the host's atoms around a guest on a site of Si next to Bi on a site of Si in silicon"], "method": "Every value is calculated by DFT, and not measured, in the plane-wave PAW program VASP 6.6.1. The cell has 216 sites, on a lattice from r²SCAN in our DFT code, with one mean-value k-point, a cutoff of 320 eV and the PAW files Al_GW, Bi_d and Si_GW. The start is the lowest state of this charge in an earlier search of many sites, shapes and spins, in r²SCAN and HSE06. Its relaxation is in the meta-GGA r²SCAN, as a closed shell. That state's bonds, charges and core levels are used to choose at most three atoms, within 5.5 Å of the defect. On that structure, r²SCAN, the screened hybrid HSE06 and the GGA PBEsol give each one's binding energy as the difference of two total energies (ΔSCF), without and with a whole core hole. Its electron leaves the cell, the valence electrons relax, and the atoms and the other core electrons are held. The hole has no spin, and there is no spin–orbit coupling. Such an energy holds a constant of the PAW file, so only its shift is given, from a reference in the same supercell. Our own code aligns each cell with the perfect one by its far atoms' core levels, and takes out the potential of a charged defect's images, as Kumagai and Oba's point charges (Phys. Rev. B 89, 195205) in the crystal's calculated static permittivity. The warm-ups start from neutral atoms' density, which in a charged cell draws a harmless warning from VASP's mixer (BRMIX).", "definitions": "A positive shift is to a higher binding energy. It's that between two peaks of one sample, with one Fermi level, in the limit of few defects. A defect that moves the Fermi level also moves all the peaks together, which isn't counted. A charged defect's own potential is counted, with no screening by free carriers or by a nearby defect of the other sign. The initial-state part is from the Kohn–Sham core level in the ground state, and the screening part is the rest, which is negative where the electrons screen the hole better than at the reference. The final state is the one that an SCF with a closed shell reached, and there are no satellites, widths or intensities. Few atoms lie beside a dilute defect, so a shift doesn't show that its peak could be seen. A small v is a vacancy.", "lab_check": "This method missed its lab check, whose mark was a mean miss of 25%. On 36 shifts of a host's atom with one or two known bonds changed, r²SCAN's mean miss was 0.63 eV, or 56% of the measured shifts' mean size (59% in HSE06 and 52% in PBEsol). Of the 34 that were measured at 0.3 eV or more, it gave 33 the right sign and 1 almost no shift, but it gave the smaller shift of Si–H in silicon the wrong sign. All are lines of O, C, Si, Ge or As, so no metal's line was checked, and none was measured at a lone defect in a bulk crystal. They are of the same bond at a surface, at an interface or in a film, where its strain, screening and charge differ. Our shift was too large in 13 of the 14 where our defect was charged (mostly O–H), and too small in 15 of the 22 where it was neutral. On 6 shifts between two forms of a guest, mostly in heavily doped or implanted samples, r²SCAN's mean miss was 2.55 eV (89%), with every sign right. Most of that miss is from two shifts in SiO₂ between forms of opposite charge, which it made about 2.5 times too large.", "known_error": "In our tests in r²SCAN, a cell about twice as large moved 35 shifts at 16 charged defects by a mean 0.02 eV (1.5% of their mean size) and at most 0.08, and 12 shifts at 6 neutral ones by a mean 0.04 eV (6%) and at most 0.15, at a deep defect in silicon. A cutoff of 600 eV with harder PAW files for the light elements moved 20 shifts by a mean 0.01 eV (0.7%). Like atoms' core levels in the perfect cells differ by up to 0.04 eV, and mostly by under 0.01, so a shift of under 0.1 eV means little. Searching 61 defects again, with three times the random moves, found a lower state at 7 of their 183 stable charges (4%).", "notes": ["With one k-point, atoms that should be alike beside a deep defect in silicon can differ in their places and shifts, and the most shifted of them is the one given. ", "Bi's PAW file holds its 5s and 5p shells frozen. It wasn't tested, but in our tests on gas molecules such files made W's and Pt's 4f shifts 31 and 4% larger than all-electron ΔSCF's in PySCF.", "In our tests on a few gas molecules, the frozen core of this PAW file for Al put two Al 2p shifts a mean 0.15 eV (12%) off all-electron ΔSCF's in PySCF.", "In our tests on a few gas molecules, the frozen core of this PAW file for Si made Si 2p shifts about 10% larger than all-electron ΔSCF's in PySCF with bonds to F or Cl, and about 20% with bonds to O."], "lines": [{"line": "Bi 4f", "atom": "Bi1", "which": "the defect's own Bi", "neighbours_in_r²SCAN": "3 Si at 2.61 Å and 1 Al at 2.66 Å", "against": "the line of Bi_Si(+1) in the same crystal", "shift_eV": {"r²SCAN": -0.61, "HSE06": -0.62, "PBEsol": -0.56}, "agreement_between_methods": "The three methods agree on the sign. They span 0.06 eV, or 10% of their mean size.", "parts_in_r²SCAN_eV": {"initial_state": -0.62, "screening": 0.01}, "alignment_and_images_included_in_r²SCAN_eV": -0.22, "reference_sites_in_r²SCAN": [{"neighbours": "4 Si at 2.62 Å"}]}, {"line": "Al 2p", "atom": "Al2", "which": "the defect's own Al", "neighbours_in_r²SCAN": "3 Si at 2.39 Å and 1 Bi at 2.66 Å", "against": "the line of Al_Si(-1) in the same crystal", "shift_eV": {"r²SCAN": 0.69, "HSE06": 0.7, "PBEsol": 0.63}, "agreement_between_methods": "The three methods agree on the sign. They span 0.07 eV, or 10% of their mean size.", "parts_in_r²SCAN_eV": {"initial_state": 0.71, "screening": -0.02}, "alignment_and_images_included_in_r²SCAN_eV": 0.26, "reference_sites_in_r²SCAN": [{"neighbours": "4 Si at 2.41 to 2.42 Å"}]}, {"line": "Si 2p", "atom": "Si4", "which": "the Si whose bonds the defect changes most, or one of several such, which is on or near a site of its own, 2.4 Å from the nearest part of the defect", "neighbours_in_r²SCAN": "3 Si at 2.34 Å and 1 Al at 2.39 Å", "against": "the line of Si in the perfect crystal", "shift_eV": {"r²SCAN": -0.52, "HSE06": -0.53, "PBEsol": -0.47}, "agreement_between_methods": "The three methods agree on the sign. They span 0.06 eV, or 12% of their mean size.", "parts_in_r²SCAN_eV": {"initial_state": -0.52, "screening": 0.0}, "alignment_and_images_included_in_r²SCAN_eV": 0.04, "reference_sites_in_r²SCAN": [{"neighbours": "4 Si at 2.36 Å"}]}], "structure_in_r²SCAN": {"shape": "One Bi lies on a 4-fold site of Si, with 3 Si at 2.61 Å and 1 Al at 2.66 Å. One Al lies 0.37 Å from a 4-fold site of Si, with 3 Si at 2.39 Å and 1 Bi at 2.66 Å. Those two atoms are 2.66 Å apart.", "largest_force_eV_per_Å": 0.02, "triplet_above_the_closed_shell_at_this_structure_and_k_point_eV": 1.03, "nearest_and_most_shifted_atoms": {"columns": "atom, x, y and z (Å from the defect's middle), and initial-state shift (eV; Al 2p, Bi 4f and Si 2p) from its own site in the perfect crystal, or for one of the defect's own atoms from its reference", "rows": ["Bi1 0.769 0.769 -0.768 -0.62", "Al2 -0.768 -0.769 0.769 +0.71", "Si3 -1.996 -1.996 -0.874 -0.52", "Si4 -1.996 0.874 1.996 -0.52", "Si5 0.874 -1.996 1.996 -0.52", "Si6 2.307 2.307 0.676 +0.23", "Si7 2.307 -0.676 -2.307 +0.23", "Si8 -0.676 2.307 -2.307 +0.23", "Si9 -0.540 -3.314 3.314 -0.08", "Si10 -3.314 -3.314 0.539 -0.08", "Si11 -3.315 -0.539 3.314 -0.08", "Si12 2.183 -3.306 0.566 -0.03", "Si13 2.183 -0.565 3.306 -0.03", "Si14 -0.565 2.183 3.306 -0.02", "Si15 -3.306 2.183 0.565 -0.03", "Si16 -0.565 -3.306 -2.183 -0.03", "Si17 4.901 2.165 -2.165 +0.09", "Si18 2.165 4.901 -2.165 +0.09"]}, "references": {"Al_Si(-1)": "One Al lies on a 4-fold site of Si, with 4 Si at 2.41 to 2.42 Å.", "Bi_Si(+1)": "One Bi lies on a 4-fold site of Si, with 4 Si at 2.62 Å."}, "primitive_cell_Å": ["0.0000 2.7221 -2.7221", "-2.7221 -2.7221 0.0000", "0.0000 2.7221 2.7221"], "supercell_matrix": [[-3, -6, -3], [-3, 0, 3], [-3, 0, -3]], "nearest_image_Å": 16.3}, "run_times": ["r²SCAN relaxation in VASP, with core levels and a triplet's single point, 3 runs (216 atoms): 602 to 883 s each on 16 vCPUs (AMD EPYC).", "r²SCAN relaxation of the perfect cell in VASP, with core levels and Bader charges (216 atoms): 466 s on 16 vCPUs (AMD EPYC).", "r²SCAN single point in VASP, and its Bader charges in critic2 (216 atoms): 447 s on 16 vCPUs (Intel Xeon).", "r²SCAN single points without a core hole and with each, in VASP, from a semilocal warm-up, 4 runs (216 atoms): 469 to 869 s each on 16 vCPUs (AMD EPYC, Intel Xeon).", "HSE06 single point without a core hole, in VASP, from a semilocal warm-up, 4 runs (216 atoms): 1,013 to 1,414 s each on 16 vCPUs (AMD EPYC).", "HSE06 single point with a core hole, in VASP, from a semilocal warm-up, 6 runs (216 atoms): 870 to 1,279 s each on 16 vCPUs (AMD EPYC, Intel Xeon).", "PBEsol single points without a core hole and with each, in VASP, from a semilocal warm-up, 4 runs (216 atoms): 225 to 556 s each on 16 vCPUs (AMD EPYC).", "PBEsol single point without a core hole, in VASP, from a semilocal warm-up (216 atoms): 156 s on 16 vCPUs (AMD EPYC)."]}